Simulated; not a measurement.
{"formula": "Rh2PdGe2", "space_group": "P4/mbm", "property": "orbital make-up of the electronic states", "method": {"name": "r²SCAN, with Löwdin's projections of the states", "program": "our DFT code", "known_error": "In our tests on 61 crystals, our DFT code and VASP agreed within 0.05 eV on a centre and 1 point on a share nine times in ten, but another choice of orbitals often changes a share by 10 to 60% of itself, and typically moves a centre by 0.1 eV, or by 0.3 for an early metal's d and 0.7 for a metal's p."}, "notes": ["Our DFT code projects the states on free atoms' orbitals, made orthogonal by Löwdin's method, and our own script averages over energy, so counts and shares are approximate.", "A shell's centre is the mean energy of the middle 80% of its filled states, over all its element's atoms, and its marks are the means around their 10% and 90% points. Its count includes its share of the bonds, so a formally empty shell has one too.", "Energies are from the Fermi level, and states are counted down to −12 eV, or −17 for Ge 4s and Ge 4p. A shell may have gaps between its marks, so its centre is a mean and needn't be a level. Weight in a distant band can pull a mark far out, and the centre too.", "Densities of states are of both spins, and are converged to about 5%, except beside narrow peaks and in dips. Those at the Fermi level are averaged over about 0.1 eV, so beside a steep edge they take in its tail.", "The rest of the states lies in shells that aren't named, such as most elements' outer s, or in no orbital, as between the atoms. Most metals' empty p shells aren't projected on, so their neighbours' counts and shares take in part of that weight."], "values": {"filled_shells": {"Rh 4d": {"electrons_per_atom": 8.4, "centre_eV": -3.0, "lower_mark_eV": -5.7, "upper_mark_eV": -1.1}, "Pd 4d": {"electrons_per_atom": 9.4, "centre_eV": -2.61, "lower_mark_eV": -4.5, "upper_mark_eV": -1.0}, "Ge 4s": {"electrons_per_atom": 1.3, "centre_eV": -9.92, "lower_mark_eV": -11.7, "upper_mark_eV": -5.2}, "Ge 4p": {"electrons_per_atom": 2.6, "centre_eV": -4.58, "lower_mark_eV": -7.7, "upper_mark_eV": -1.3}}, "states_at_the_fermi_level_per_eV_per_atom": 0.38, "mean_states_per_eV_per_atom_in_ranges_from_the_fermi_level": {"−1.5 to 0 eV": 0.78, "−0.3 to 0 eV": 0.42, "0 to 0.3 eV": 0.33, "0 to 1.5 eV": 0.32}, "shares_at_the_fermi_level_percent": {"Rh 4d": 49, "Ge 4p": 26, "Pd 4d": 14, "Ge 4s": 4, "the rest": 6}, "states_at_the_fermi_level_per_eV_per_atom_of_its_element": {"Rh 4d": 0.47, "Pd 4d": 0.28, "Ge 4s": 0.037, "Ge 4p": 0.25}}, "structure": {"cell": {"a": 7.1, "c": 2.868}, "sites": [["Rh", "4g", 0.1421, 0.6421, 0], ["Pd", "2b", 0, 0, 0.5], ["Ge", "4h", 0.3449, 0.8449, 0.5]], "relaxed_in": "r²SCAN", "starting_structure": "a calculated one from the Alexandria database"}, "ground_state": {"method": "r²SCAN", "program": "our DFT code", "energy_above_hull_meV_per_atom": 79, "magnetic_order": "none"}, "notes_on_the_results": {"notes": ["Within 1.5 eV of the Fermi level the density of states, per eV and atom and averaged over about 0.1 eV, is highest (1.76) at the lower end of that range. Within 1.5 eV of the Fermi level it is lowest (0.23) at +0.45 eV."]}, "run_times": {"this_property": ["Our DFT code, r²SCAN single point with density of states (10 atoms, 300 k-points, 2,300-point k-mesh for the density of states): 14 s on 16 vCPUs (AMD EPYC)."]}}